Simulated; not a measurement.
{"formula": "Pb2Pu2O7", "space_group": "Cm", "property": "electric field gradients and quadrupole couplings", "method": {"name": "r²SCAN+U (U = 1 eV on Pu)", "program": "dft", "known_error": "In our tests on 74 crystals, none a known magnet or with a U, 83 quadrupole couplings lay typically 10% from the measured ones, but small ones can be far off, and in four salts with nearly degenerate d orbitals Fe's Mössbauer splittings were mostly 1.6 to 3 times too large."}, "notes": ["The gradients are for atoms at rest. Vzz is the tensor's principal value of largest size. A coupling is the size of eQVzz/h, for the isotope's tabulated quadrupole moment Q (Stone, IAEA, INDC(NDS)-0833, 2021). A site's number counts its element's sites in the structure's order.", "Spin–orbit coupling is left out, which can move the gradients at and beside Pb and Pu. In our tests it moved some heavy elements' by next to nothing, and Bi's in Bi₂Se₃ by over half.", "We haven't compared a gradient at Pb1, Pb2 and Pb3 with measurement, so the known error doesn't cover it.", "The gradients are those of the magnetic state, whose order, uneven filling of the orbitals or slight distortion can give a site a gradient or an asymmetry that the structure's symmetry forbids. Where it makes a site's atoms differ, the largest is given. An NQR line leaves out the hyperfine field of that order, which would split it.", "The remaining notes are on the crystal's structure and ground state.", "r²SCAN+U can choose the wrong magnetic order, or give one to a crystal that really has none.", "With a U, an order of the f orbitals can distort a crystal far more than it really does."], "caution": "Some of these results are doubtful; see the notes after them.", "structure": {"cell": {"a": 13.794, "b": 8.026, "c": 7.958, "beta": 125.12}, "sites": [["Pb", "2a", 0, 0, 0], ["Pb", "2a", 0.0411, 0, 0.5275], ["Pb", "4b", 0.2698, 0.2427, 0.0703], ["Pu", "2a", 0.5193, 0, 0.0343], ["Pu", "2a", 0.5199, 0, 0.5337], ["Pu", "4b", 0.2714, 0.2513, 0.5379], ["O", "2a", 0.1531, 0, 0.9696], ["O", "2a", 0.2014, 0, 0.4829], ["O", "2a", 0.4438, 0, 0.2165], ["O", "2a", 0.5892, 0, 0.8457], ["O", "2a", 0.8434, 0, 0.6213], ["O", "2a", 0.921, 0, 0.1795], ["O", "4b", 0.1395, 0.2979, 0.5938], ["O", "4b", 0.1537, 0.3055, 0.2218], ["O", "4b", 0.3904, 0.1953, 0.4527], ["O", "4b", 0.3978, 0.2067, 0.8526]], "relaxed_in": "r²SCAN+U (U = 1 eV on Pu)", "starting_structure": "a calculated one from the Alexandria database"}, "values": {"sites": {"Pb1": {"Vzz_1e21_V_per_m2": -51.6, "asymmetry": 0.21}, "Pb2": {"Vzz_1e21_V_per_m2": -36.9, "asymmetry": 0.35}, "Pb3": {"Vzz_1e21_V_per_m2": -29.6, "asymmetry": 0.35}, "Pu1": {"Vzz_1e21_V_per_m2": null}, "Pu2": {"Vzz_1e21_V_per_m2": null}, "Pu3": {"Vzz_1e21_V_per_m2": null}, "O1": {"Vzz_1e21_V_per_m2": 9.54, "asymmetry": 0.39, "Vzz_axis": "along a (towards a neighbouring Pb)", "isotope": "17O", "quadrupole_coupling_size_MHz": 5.9, "highest_NQR_line_MHz": 1.72}, "O2": {"Vzz_1e21_V_per_m2": -3.29, "asymmetry": 0.19, "Vzz_axis": "at 80° to its shortest bond (to Pu)", "isotope": "17O", "quadrupole_coupling_size_MHz": 2.04, "highest_NQR_line_MHz": 0.607}, "O3": {"Vzz_1e21_V_per_m2": 2.48, "asymmetry": 0.84, "Vzz_axis": "towards a neighbouring Pu", "isotope": "17O", "quadrupole_coupling_size_MHz": 1.54, "highest_NQR_line_MHz": 0.417}, "O4": {"Vzz_1e21_V_per_m2": 2.82, "asymmetry": 0.73, "Vzz_axis": "towards a neighbouring Pu", "isotope": "17O", "quadrupole_coupling_size_MHz": 1.75, "highest_NQR_line_MHz": 0.483}, "O5": {"Vzz_1e21_V_per_m2": -2.74, "asymmetry": 0.23, "Vzz_axis": "at 80° to its shortest bond (to Pu)", "isotope": "17O", "quadrupole_coupling_size_MHz": 1.7, "highest_NQR_line_MHz": 0.504}, "O6": {"Vzz_1e21_V_per_m2": 10.3, "asymmetry": 0.23, "Vzz_axis": "towards a neighbouring Pb", "isotope": "17O", "quadrupole_coupling_size_MHz": 6.35, "highest_NQR_line_MHz": 1.88}, "O7": {"Vzz_1e21_V_per_m2": -3.25, "asymmetry": 0.52, "Vzz_axis": "at 82° to its shortest bond (to Pu)", "isotope": "17O", "quadrupole_coupling_size_MHz": 2.01, "highest_NQR_line_MHz": 0.577}, "O8": {"Vzz_1e21_V_per_m2": -2.41, "asymmetry": 0.92, "Vzz_axis": "at 83° to its shortest bond (to Pu)", "isotope": "17O", "quadrupole_coupling_size_MHz": 1.49, "highest_NQR_line_MHz": 0.399}, "O9": {"Vzz_1e21_V_per_m2": -2.76, "asymmetry": 0.39, "Vzz_axis": "at 81° to its shortest bond (to Pu)", "isotope": "17O", "quadrupole_coupling_size_MHz": 1.71, "highest_NQR_line_MHz": 0.498}, "O10": {"Vzz_1e21_V_per_m2": -2.57, "asymmetry": 0.76, "Vzz_axis": "at 83° to its shortest bond (to Pu)", "isotope": "17O", "quadrupole_coupling_size_MHz": 1.59, "highest_NQR_line_MHz": 0.437}}}, "ground_state": {"method": "r²SCAN+U", "program": "dft", "energy_above_hull_meV_per_atom": 142, "magnetic_order": "ferromagnetic"}, "notes_on_the_results": {"notes": ["In 10²¹ V/m², Vzz comes out as +3.16 (asymmetry 0.80) at Pu1, +33.5 (asymmetry 0.05) at Pu2 and +28.5 (asymmetry 0.02) at Pu3. That isn't given as a value, since the f shell may be partly filled, and this calculation can't be relied on for which of its orbitals are filled.", "By Löwdin's projections, O1's p orbital along the axis of Vzz holds 1.45 electrons, and the two across it 1.73 each on average; O2's p orbital along the axis of Vzz holds 1.68 electrons, and the two across it 1.57 each on average; O6's p orbital along the axis of Vzz holds 1.44 electrons, and the two across it 1.73 each on average. These counts move charge from anions to cations, so they compare only between sites with like neighbours, and to about 0.03 electron. In our tests such counts followed large changes of a gradient, but not always those of about 10%.", "Where the asymmetry is near 1, Vzz's sign and axis say little.", "The remaining notes are on the crystal's structure and ground state.", "The crystal's relaxation began in space group Fd-3m with 22 atoms in the primitive cell, and didn't keep that symmetry.", "The ground state's moments on plutonium are the spins alone, without the orbital moments that spin–orbit coupling brings. The real moments on plutonium, and their order, may be quite different, or they may vanish.", "The electrons with a U may settle in several states, and this is the lowest that a search found in this cell."]}, "run_times": {"this_property": ["r²SCAN+U single point with electric field gradients (44 atoms, 256 k-points, spin-polarised): 50 min on 32 vCPUs (AMD EPYC).", "r²SCAN+U single point (44 atoms, 256 k-points, spin-polarised): 31 min on 32 vCPUs (Intel Xeon).", "Together these used 43 vCPU-hours."]}}